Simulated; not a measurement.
{"formula": "RbK3(TeO3)2", "space_group": "P321", "property": "relaxed structure and formation energy", "method": {"name": "r²SCAN", "program": "dft", "known_error": "On oxides and halides in our tests, it missed measured formation enthalpies by 0.07 eV per atom and volumes by 1% on average. Its competing phases and elements may have used any of our builds. Put on one zero, their energies agreed within 0.13 meV per atom in nine of ten, but about one magnetic run in fifty ended in another state."}, "notes": ["A learned potential took the relaxation's first steps, and DFT finished it. No distortion of lower symmetry was looked for, except any that an order of spins or orbitals brings, so the crystal may be unstable against one.", "The values with spin–orbit coupling rest on a further run, with no atom moved. All the others leave it out.", "The hull is built from a list of measured and predicted phases of these elements, in the same method. Most of those were relaxed by a learned potential and then loosely by DFT, which in a few left the potential's cell as it was.", "A label such as K1 counts that element's sites, in the structure's order.", "The formation energy is relative to bcc Rb, bcc K, trigonal Te and O₂ molecules.", "Our list of phases has no other structure of this formula, so none was compared.", "The gap in r²SCAN is typically 20 to 30% too narrow, by our tests."], "values": {"formation_energy_eV_per_atom": -1.619, "energy_above_hull_meV_per_atom": 13, "cohesive_energy_eV_per_atom": 3.69, "band_gap_eV": 3.81, "gap_is_direct": false, "least_direct_gap_eV": 4.03, "density_g_per_cm3": 3.61, "volume_Å3_per_atom": 21.21, "magnetic_order": "none", "formation_energy_with_spin_orbit_eV_per_atom": -1.611, "band_gap_with_spin_orbit_eV": 3.8, "least_direct_gap_with_spin_orbit_eV": 4.02, "dimensions_of_bonding": 3, "is_polar": false, "nearest_neighbours_Å": {"Te–O": 1.86, "K–O": 2.72, "Rb–O": 2.95}, "neighbours": {"Rb": "6 O at 2.95 Å", "K1": "6 O at 2.72 Å", "K2": "6 O (3 at 2.76 and 3 at 3.03 Å), 5 Te (1 at 3.40, 1 at 3.92 and 3 at 4.00 Å) and 3 K at 3.77 Å [3 more O at 3.78 Å]", "Te": "3 O at 1.86 Å and 5 K (1 at 3.40, 1 at 3.92 and 3 at 4.00 Å)", "O": "1 Te at 1.86 Å, 3 K (1 at 2.72, 1 at 2.76 and 1 at 3.03 Å) and 1 Rb at 2.95 Å"}, "shortest_distances_of_other_pairs_Å": {"Rb–K": 3.66}, "lowest_mixture_of_other_formulas": [{"formula": "RbKTeO3", "space_group": "P321", "share_of_atoms": 0.5, "formation_energy_eV_per_atom": -1.627, "structure_is_from": "OQMD"}, {"formula": "K2TeO3", "space_group": "P2_1/c", "share_of_atoms": 0.5, "formation_energy_eV_per_atom": -1.638, "structure_is_by_analogy": true}], "energy_above_that_mixture_meV_per_atom": 13}, "structure": {"cell": {"a": 6.336, "c": 7.323}, "sites": [["Rb", "1a", 0, 0, 0], ["K", "1b", 0, 0, 0.5], ["K", "2d", "1/3", "2/3", 0.3781], ["Te", "2d", "1/3", "2/3", 0.8424], ["O", "6g", 0.1076, 0.726, 0.7256]], "relaxed_in": "r²SCAN", "before_relaxation": {"source": "a calculated one from the Open Quantum Materials Database", "space_group": "P321", "cell": {"a": 6.343, "c": 7.27}, "sites": [["Rb", "1a", 0, 0, 0], ["K", "1b", 0, 0, 0.5], ["K", "2d", "1/3", "2/3", 0.376], ["Te", "2d", "1/3", "2/3", 0.8453], ["O", "6g", 0.104, 0.7251, 0.7271]]}}, "notes_on_the_results": {"notes": ["The K₂TeO₃ in the mixture lies 3 meV per atom below a measured form, which is in space group P-3 (COD 2107217).", "No moments survive from a start with parallel spins.", "The band gap is indirect, from A to K. The least direct gap lies at a point near k = (0.33, 0.33, 0.09). Here k is in the reciprocal axes of the conventional cell."]}, "run_times": {"relaxation_and_ground_state": ["The learned potential PET-MAD, first guess at the structure, which DFT may not use (12 atoms): 15 s on 4 vCPUs (Intel Xeon).", "r²SCAN single point, 3 runs (12 atoms): from 7 s (3×3×3 k-mesh) to 16 s (4×4×4 k-mesh, spin-polarised) on 4 vCPUs, summing to 36 s.", "r²SCAN relaxation (12 atoms, 4×4×4 k-mesh, 6 steps): 16 s on 4 vCPUs (Intel Xeon).", "r²SCAN single point with band energies, 3 runs (12 atoms, 4×4×4 k-mesh): from 10 s (bands at 7 k-points) to 32 s (bands at 39 k-points) on 4 vCPUs (Intel Xeon), summing to 53 s.", "r²SCAN+SOC single point with band energies (12 atoms, 3×3×3 k-mesh, bands at 11 k-points): 13 s on 16 vCPUs (Intel Xeon).", "Together these used 11 vCPU-minutes."]}}